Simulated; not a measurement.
{"step": "CH3OH* → CH3* + OH*", "face": "Rh(100)", "about": "Part of a network of reactions for the thermal atomic layer deposition of Rh on itself. The slab was cut from the crystal at rev-vdW-DF2's lattice (a = 3.811 Å), and is 7.6 Å thick, with its lowest 60% of atoms held. In rev-vdW-DF2 its surface energy is 14% above that of the lowest face that was tried, (111). In rev-vdW-DF2's tests of this slab with Cl, CO and an adatom, a finer k-mesh than the energies' moved an energy of adsorption by up to 0.01 eV (0.6%), a wider cell (where the site was the same) by 0.007 eV (0.4%), and more held layers by 0.02 eV (1.1%), where the percentages are of those energies' mean size.", "method": "Plane-wave PAW DFT in our DFT code. rev-vdW-DF2 made the structures and vibrations, from starts that learned potentials proposed, and r²SCAN+rVV10, optB88-vdW and RPBE are single points on those structures. optB88-vdW is close kin to rev-vdW-DF2, so their agreement shows little, and RPBE has no dispersion, so it binds large fragments too weakly. A star marks what is adsorbed. Each fragment is alone in its cell on a clean face, where a film that grows is crowded and rough. Energies are electronic, with no zero-point energy unless they say so. The slab is Rh80, with its lowest 48 atoms held, in a cell of 1.16 nm² by 25 Å, with a dipole correction. Its k-mesh is 2×2 shifted for structures and 3×3 for energies, which are extrapolated from a Gaussian smearing of 0.2 eV. Each energy had a search for lower electronic states. rev-vdW-DF2's also tested for a magnet, and the other methods have spin only where it found one. Wavenumbers are with the slab held still, so by the reduced mass the stretch of a bond to one of its atoms is too low, by up to about half where that atom is much the lighter. Reactants and products are each at their lowest found, and apart, from runs that aren't among those timed here. Free molecules and solids were relaxed in rev-vdW-DF2 too, in cells and meshes of their own, and each method has one cutoff for them and the slab. Atoms count as bonded within 1.22 times the sum of their covalent radii plus 0.1 Å, and hollows of different stacking aren't told apart.", "search": "The learned potential PET-MAD began 18 scans and 40 guesses with the bonds half made, and refined the lowest, which it also tried at 24 other places. Another learned potential climbed from 32 copies of the lowest tops. DFT tried 2 of the lowest paths, and a lower one may exist. Moves between sites and conformers are taken to be faster than the step. One calculator jumped between all these structures, which is the likely cause of any warning on its trajectory's energy.", "known_errors": ["Against 15 barriers of small molecules on Ru, Rh, Ir and NiAl, derived from measurements (three are those of functionals that match molecular beams, one of them RPBE), the mean absolute error was 0.41 eV (46% of the mean size) in rev-vdW-DF2, 0.50 (55%) in r²SCAN+rVV10, 0.35 (39%) in optB88-vdW and 0.16 (18%) in RPBE. On average rev-vdW-DF2 put the 7 from the gas 0.56 eV (77%) too low, the 5 splittings on the surface 0.29 eV (31%) too low and the 3 recombinations 0.28 eV (22%) too high. In rev-vdW-DF2, 29 differences between them of over 0.2 eV (0.87 on average) were 58% off, and 86% had the right sign. So rev-vdW-DF2 missed our pass mark (0.2 eV and 25%, with differences under 50% off and 85% right in sign). RPBE met it. Trends between faces are barely tested. No measured case had a halogen, a precursor or a large ligand, or was on Mo or a silicide.", "A random 162 steps were searched again on PET-MAD alone, about three times as hard and from another seed. In rev-vdW-DF2 its top was over 0.1 eV lower (about 14% of a typical barrier) in 24, and that much higher in 11. Only 10 of the lower ones were converged saddles that lead to the products, and those were at most 0.5 eV lower.", "As a test of the program alone, VASP made r²SCAN+rVV10 single points on the same structures for 1099 steps of smaller fragments without spin. Its barriers differed from our DFT code's by a mean 0.004 eV (0.6% of their mean size), and by at most 0.03."], "outcome": "The top is a saddle that was converged on DFT's forces, with a negative curvature along its mode. DFT relaxations from its two sides gave the structures before and after it. Those could stop at 0.05 eV/Å, so either may be a shelf and no true minimum.", "top_above_the_reactants_eV": {"rev-vdW-DF2": 1.38, "r²SCAN+rVV10": 1.41, "optB88-vdW": 1.4, "RPBE": 1.61, "range": "0.23 eV, 16% of their mean size (0.03 eV without RPBE)"}, "top_above_the_free_molecule_eV": {"rev-vdW-DF2": 0.71, "r²SCAN+rVV10": 0.58, "optB88-vdW": 0.69, "RPBE": 1.53, "range": "0.95 eV, 108% of their mean size (0.13 eV without RPBE)", "signs": "agree"}, "reaction_energy_eV": {"rev-vdW-DF2": -0.56, "r²SCAN+rVV10": -0.75, "optB88-vdW": -0.52, "RPBE": -0.29, "range": "0.46 eV, 87% of their mean size (0.23 eV without RPBE)", "signs": "agree"}, "rates": {"about": "By transition-state theory, at kT/h over the highest in free energy of the top and the two sides, with no tunnelling, diffusion or count of equivalent paths. Where two fragments meet, a constant is per site, and is to be multiplied by both coverages. The adsorbate's atoms vibrate harmonically on a rigid slab, with imaginary modes and those under 50 cm⁻¹ raised to that, which understates the entropy of what is loosely bound.", "°C": [200, 300, 400], "forward": {"rev-vdW-DF2_zero_point_change_to_the_top_eV": -0.13, "rev-vdW-DF2_prefactor_over_the_top_at_300_°C_per_s": "1.3e+12", "log10_rate_constant_per_s": {"rev-vdW-DF2": [-1.3, 1.1, 2.8], "r²SCAN+rVV10": [-1.6, 0.8, 2.6], "optB88-vdW": [-1.5, 1.0, 2.7], "RPBE": [-3.7, -0.9, 1.1], "range": [2.4, 2.0, 1.7], "range_without_RPBE": [0.3, 0.3, 0.2]}}, "backward": {"rev-vdW-DF2_zero_point_change_to_the_top_eV": 0.02, "rev-vdW-DF2_prefactor_over_the_top_at_300_°C_per_s": "1.4e+13", "log10_rate_constant_per_s": {"rev-vdW-DF2": [-7.7, -4.1, -1.5], "r²SCAN+rVV10": [-10.0, -6.0, -3.1], "optB88-vdW": [-7.4, -3.8, -1.2], "RPBE": [-7.2, -3.7, -1.1], "range": [2.8, 2.3, 2.0], "range_without_RPBE": [2.6, 2.2, 1.9]}}, "from_the_gas": {"about": "Of an ideal gas that is trapped at every collision, and then either leaves or takes this step, on 15 sites a nm².", "collisions_per_site_and_s_at_10_Pa": [14000.0, 13000.0, 12000.0], "log10_chance_per_collision": {"rev-vdW-DF2": [-10.6, -9.2, -8.3], "r²SCAN+rVV10": [-9.2, -8.1, -7.3], "optB88-vdW": [-10.3, -9.0, -8.1], "RPBE": [-19.3, -16.4, -14.4], "range": [10.1, 8.3, 7.1], "range_without_RPBE": [1.4, 1.1, 1.0]}}}, "in_rev-vdW-DF2": {"apart": {"CH3OH*": "O to 1 Rh", "CH3*": "C to 2 Rh; H to 1 Rh", "OH*": "O to 2 Rh"}, "along_the_path": {"before": {"eV_against_the_top_on_the_structures_mesh": -1.37, "parting_C1–O5_Å": 1.45, "bonded": "O to 1 Rh"}, "top": {"eV_against_the_top_on_the_structures_mesh": 0.0, "parting_C1–O5_Å": 1.87, "bonded": "C to 1 Rh; O to 2 Rh"}, "after": {"eV_against_the_top_on_the_structures_mesh": -1.77, "parting_C1–O5_Å": 2.87, "bonded": "C to 2 Rh; H to 1 Rh; O to 2 Rh"}}, "at_the_top": {"bonds_to_the_slab_Å": {"C1–Rh(s)": [2.44], "O5–Rh(s)": [2.18, 2.19]}, "own_bonds_Å": {"C1–H2": 1.09, "C1–H3": 1.11, "C1–H4": 1.09, "O5–H6": 0.99}, "bader_charge_e": -0.12, "bader_charges_e": {"C1": 0.04, "H2": 0.08, "H3": 0.07, "H4": 0.07, "O5": -0.91, "H6": 0.53}, "work_function_eV": {"clean": 5.37, "with_it": 4.82}, "d_band_centre_of_the_bonded_atoms_when_clean_eV": -1.69, "largest_move_of_a_slab_atom_Å": 0.16, "wavenumbers_cm-1": "590i 78 118 165 191 195 315 639 722 835 944 1145 1340 1364 2809 3057 3149 3311", "structure_Å": "C1 0.00 0.00 2.56; H2 -0.41 -0.97 2.86; H3 1.01 -0.06 2.11; H4 -0.06 0.79 3.32; O5 -1.57 0.58 1.73; H6 -1.53 1.57 1.82; Rh(s) -0.10 0.30 0.14; Rh(s) -2.94 0.29 0.06"}}, "notes": ["No barrier was sought between the gas and its adsorbed state."], "run_times": ["a search for a fragment's poses with the learned potential PET-MAD (86 atoms): 307 s on 16 vCPUs (Intel Xeon).", "a search for a step's saddles with the learned potential PET-MAD (86 atoms): 1,784 s on 16 vCPUs (AMD EPYC).", "rev-vdW-DF2 search for a saddle and its ends in our DFT code, with the learned potential PET-MAD choosing the steps (86 atoms): 2,356 s on 16 vCPUs (Intel Xeon).", "rev-vdW-DF2 relaxation of a slab in our DFT code (80 atoms): 67 s on 16 vCPUs (Intel Xeon).", "rev-vdW-DF2 single point on a slab in our DFT code, with a search for lower electronic states, 3 runs (80 to 86 atoms): 36 to 592 s each on 16 vCPUs (AMD EPYC, Intel Xeon).", "r²SCAN+rVV10 single point on a slab in our DFT code, with a search for lower electronic states, 2 runs (80 to 86 atoms): 157 to 427 s each on 16 vCPUs (AMD EPYC, Intel Xeon).", "optB88-vdW single point on a slab in our DFT code, with a search for lower electronic states, 2 runs (80 to 86 atoms): 76 to 129 s each on 16 vCPUs (AMD EPYC, Intel Xeon).", "RPBE single point on a slab in our DFT code, with a search for lower electronic states, 2 runs (80 to 86 atoms): 70 to 153 s each on 16 vCPUs (Intel Xeon).", "searches for saddles and their ends with a learned potential, and not DFT (86 atoms): 27 s on one shared H100.", "rev-vdW-DF2 force constants of an adsorbate by finite differences in our DFT code (86 atoms): 878 s on 16 vCPUs (AMD EPYC)."]}